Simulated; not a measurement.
{"formula": "Y3Ga8", "space_group": "C2/m", "property": "relaxed structure and formation energy", "method": {"name": "r²SCAN", "program": "dft", "known_error": "On alloys and other crystals with few anions or none in our tests, it missed measured formation enthalpies by 0.05 eV per atom and volumes by 1.5% on average. Its competing phases and elements may have used any of our builds. Put on one zero, their energies agreed within 0.13 meV per atom in nine of ten, but about one magnetic run in fifty ended in another state."}, "notes": ["A learned potential took the relaxation's first steps, and DFT finished it. No distortion of lower symmetry was looked for, except any that an order of spins or orbitals brings, so the crystal may be unstable against one.", "The hull is built from a list of measured and predicted phases of these elements, in the same method. Most of those were relaxed by a learned potential and then loosely by DFT, which in a few left the potential's cell as it was.", "In our tests the cohesive energies of 22 transition metals missed by 0.4 eV per atom on average, and a compound carries its elements' errors in proportion.", "The states at the Fermi level are averaged over about 0.1 eV.", "A label such as Y1 counts that element's sites, in the structure's order.", "The formation energy is relative to hcp Y (ferromagnetic in r²SCAN, unlike the real metal; the moments lower that metal by about 40 meV per Y atom) and α-Ga.", "Our list of phases has no other structure of this formula, so none was compared."], "values": {"formation_energy_eV_per_atom": -0.641, "energy_above_hull_meV_per_atom": 0, "cohesive_energy_eV_per_atom": 3.83, "band_gap_eV": 0.0, "states_at_fermi_level_per_eV_per_atom": 0.23, "unenhanced_sommerfeld_coefficient_mJ_per_K2_per_mol_of_atoms": 0.53, "density_g_per_cm3": 6.26, "volume_Å3_per_atom": 19.89, "magnetic_order": "none", "dimensions_of_bonding": 3, "is_polar": false, "nearest_neighbours_Å": {"Ga–Ga": 2.42, "Y–Ga": 3.01}, "neighbours": {"Y1": "14 Ga at 3.13 to 3.38 Å", "Y2": "12 Ga at 3.01 to 3.51 Å", "Ga1": "5 Ga (1 at 2.51, 2 at 2.52 and 2 at 2.72 Å) and 4 Y (1 at 3.14, 2 at 3.26 and 1 at 3.51 Å)", "Ga2": "4 Ga (1 at 2.42, 2 at 2.52 and 1 at 2.59 Å) and 5 Y (2 at 3.01, 1 at 3.09 and 2 at 3.38 Å)", "Ga3": "5 Ga at 2.43 to 2.72 Å and 4 Y (2 at 3.14 and 2 at 3.15 Å)", "Ga4": "3 Ga (1 at 2.42 and 2 at 2.43 Å) and 6 Y (2 at 3.13, 2 at 3.16 and 2 at 3.18 Å)"}, "lowest_mixture_of_other_formulas": [{"formula": "Y2Ga5", "space_group": "C2/m", "share_of_atoms": 0.909, "formation_energy_eV_per_atom": -0.669, "structure_is_by_analogy": true}, {"formula": "YGa6", "space_group": "P4/nbm", "share_of_atoms": 0.091, "formation_energy_eV_per_atom": -0.345, "structure_is_from": "the Materials Project"}], "energy_above_that_mixture_meV_per_atom": -1}, "structure": {"cell": {"a": 15.445, "b": 4.123, "c": 7.135, "beta": 105.63}, "sites": [["Y", "2a", 0, 0, 0], ["Y", "4i", 0.1399, 0, 0.5867], ["Ga", "4i", 0.2105, 0, 0.1589], ["Ga", "4i", 0.3473, 0, 0.7121], ["Ga", "4i", 0.36, 0, 0.0817], ["Ga", "4i", 0.4975, 0, 0.6685]], "relaxed_in": "r²SCAN", "before_relaxation": {"source": "a guess, made by putting other elements into another crystal's structure, and relaxing or resizing it with learned potentials", "space_group": "C2/m", "cell": {"a": 15.417, "b": 4.158, "c": 7.103, "beta": 106.05}, "sites": [["Y", "2a", 0, 0, 0], ["Y", "4i", 0.1375, 0, 0.5854], ["Ga", "4i", 0.2128, 0, 0.1663], ["Ga", "4i", 0.3446, 0, 0.7095], ["Ga", "4i", 0.3604, 0, 0.0816], ["Ga", "4i", 0.4961, 0, 0.6687]]}}, "notes_on_the_results": {"notes": ["The relaxed crystal is itself among the listed phases, one built by analogy with a form of Y₃Cu₄Ga₄.", "No moments survive from a start with parallel spins."]}, "run_times": {"relaxation_and_ground_state": ["The learned potential PET-MAD, first guess at the structure, which DFT may not use (11 atoms): 17 s on 4 vCPUs (AMD EPYC).", "r²SCAN single point, 2 runs (11 atoms): 13 s (160 k-points, light settings) and 15 s (48 k-points, spin-polarised) on 4 vCPUs (AMD EPYC).", "r²SCAN single point, 2 runs (11 atoms): 6 s (432 k-points) and 8 s (160 k-points, spin-polarised, light settings) on 16 vCPUs (AMD EPYC).", "r²SCAN relaxation, 2 runs (11 atoms): 16 s (200 k-points, 6 steps) and 24 s (432 k-points, 5 steps) on 16 vCPUs (AMD EPYC).", "r²SCAN single point with band energies (11 atoms, 225 k-points, bands at 282 k-points): 16 s on 16 vCPUs (AMD EPYC).", "Together these used 22 vCPU-minutes."]}}